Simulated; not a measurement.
{"formula": "Ge3N4", "space_group": "I-43d", "property": "Pockels effect", "method": {"name": "r²SCAN perturbation theory for χ⁽²⁾, the Raman tensors, the Born charges and the vibrations at Γ, in a clamped cell at 0 K and at low optical frequency", "program": "The DFT code, with our own scripts for combining those by Veithen, Gonze and Ghosez's formula", "known_error": "In our tests on ten bulk crystals with gaps over 1.5 eV in r²SCAN, a main entry was typically 16% from the measured one and 0.6 to 1.3 times it, but three or four times off against films of AlN and GaN, and other entries were rougher."}, "notes": ["r is in Voigt's notation, with x, y and z along a, b and c. Symmetry gives the entries that aren't listed, and all change sign in the inverted crystal.", "Each largest value is over all polarisations of the light and directions of the field. The field's sense, which isn't given, is the one that makes r positive, and its parts' signs follow that.", "A field E changes the refractive index n by −n³rE/2.", "A direction in square brackets is a lattice vector's.", "The remaining notes are on the crystal's structure and ground state.", "A real form can lie above another if it is made at high pressure or temperature. DFT can also misrank two forms, as r²SCAN puts rutile above anatase, and hcp Co above bcc.", "The gap in r²SCAN is typically 20 to 30% too narrow, by our tests."], "caution": "The crystal's structure or ground state is in some doubt; see the notes after the results.", "structure": {"cell": {"a": 6.806}, "sites": [["Ge", "12a", 0.375, 0, 0.25], ["N", "16c", 0.2227, 0.2227, 0.2227]], "relaxed_in": "r²SCAN", "starting_structure": "a calculated one from the Alexandria database"}, "values": {"largest_r_pm_per_V": 1.23, "largest_n3r_pm_per_V": 15.1, "largest_n3r_over_the_permittivity_along_the_field_pm_per_V": 1.36, "of_the_largest_r": {"light_polarised": "along [111]", "field": "along [111]", "electrons_part_pm_per_V": 1.16, "ions_part_pm_per_V": 0.07, "clamped_permittivity_along_the_field": 11.1, "vibrations_that_give_most": [{"frequency_cm-1": 710, "part_pm_per_V": 0.15, "kinetic_energy": "86% on N and 14% on Ge"}, {"frequency_cm-1": 249, "part_pm_per_V": -0.12, "kinetic_energy": "90% on N"}, {"frequency_cm-1": 153, "part_pm_per_V": 0.04, "kinetic_energy": "90% on Ge"}]}, "r_pm_per_V": {"r41": -1.07}, "electrons_parts_pm_per_V": {"r41": -1.01}, "ions_parts_pm_per_V": {"r41": -0.06}, "refractive_index": 2.303}, "measured": ["Measured on Ge3N4 (Fd-3m): refractive index 2.4 (Brillouin scattering combined with laser ultrasonics)."], "ground_state": {"method": "r²SCAN", "program": "dft", "energy_above_hull_meV_per_atom": 58, "magnetic_order": "none"}, "notes_on_the_results": {"notes": ["The electrons' response keeps r²SCAN's own gap, which is about 2.4 eV on its k-mesh, though a mesh can miss the band edges. The cell is clamped, as above its acoustic resonances, so the part that a piezoelectric strain adds is left out.", "The product n³r is largest for about the same light and field as r.", "The ratio of n³r to the clamped permittivity along the field is largest for about the same light and field as r.", "The remaining notes are on the crystal's structure and ground state.", "The crystal lies 58 meV per atom above another structure of this formula, one from the Materials Project in space group P31c."]}, "run_times": {"this_property": ["r²SCAN DFPT Raman tensors and χ⁽²⁾ with their ground state (14 atoms, 4×4×4 k-mesh, 5×5×5 k-mesh for the density and further k-points of its own for the field's response): 55 s on 16 vCPUs (Intel Xeon).", "r²SCAN DFPT Γ-point phonons, permittivity and Born charges with their ground state (14 atoms, 5×5×5 k-mesh, further k-points of its own for the field's response): 24 s on 16 vCPUs (AMD EPYC).", "Together these used 21 vCPU-minutes."]}}